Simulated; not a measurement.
{"formula": "PtUSe4", "space_group": "P2/m", "property": "band gap", "method": {"name": "HSE06, without phonons or spin–orbit coupling", "program": "dft", "known_error": "We have no test on such magnets, and in our tests on four magnetic dioxides of actinides HSE06 missed the measured gap by 0.3 eV on average."}, "notes": ["Whether the gap is direct is judged in the zone of the magnetic cell, which is twice as large as the crystal's primitive cell and folds its bands.", "HSE06 with spin–orbit coupling isn't set up here for magnets.", "Spin–orbit coupling, which is left out, splits a partly filled f shell, and may change this gap markedly.", "The remaining notes are on the crystal's structure and ground state.", "A partly filled 5f shell has several states in r²SCAN, and a calculation can end in one that is up to 0.1 eV per atom above the lowest, with another gap and another ranking of the magnetic orders.", "The ground state's moments on uranium are the spins alone, without the orbital moments that spin–orbit coupling brings. The real moments on uranium, and their order, may be quite different, or they may vanish.", "r²SCAN puts the filled 5f levels of uranium too high and the empty ones too low, which can close a gap.", "r²SCAN+rVV10 can give a metal moments that are too large, or that the real one lacks, and can choose the wrong order."], "caution": "Some of these results are doubtful; see the notes after them.", "values": {"band_gap_eV": 0.71, "gap_type": "indirect", "least_direct_gap_eV": 0.81, "band_gap_with_spin_orbit_eV": null}, "structure": {"cell": {"a": 6.12, "b": 3.913, "c": 6.164, "beta": 94.31}, "sites": [["Pt", "1a", 0, 0, 0], ["U", "1e", 0.5, 0.5, 0], ["Se", "2m", 0.3096, 0, 0.7252], ["Se", "2n", 0.1407, 0.5, 0.2437]], "relaxed_in": "r²SCAN+rVV10", "starting_structure": "a calculated one from the Alexandria database"}, "ground_state": {"method": "r²SCAN+rVV10", "program": "dft", "energy_above_hull_meV_per_atom": 110, "band_gap_eV": 0.0, "band_gap_with_spin_orbit_eV": 0.0, "magnetic_order": "antiferromagnetic"}, "notes_on_the_results": {"notes": ["HSE06's state is the lower of two that were found with the d or f orbitals filled differently, by 9 meV per atom.", "The structure was relaxed as a metal's, since r²SCAN+rVV10 leaves it no gap."]}, "run_times": {"this_property": ["HSE06 single point with band energies (12 atoms, 70 k-points, bands at 10 k-points, spin-polarised): 39 min on 16 vCPUs (Intel Xeon).", "HSE06 single point with band energies, 4 runs (12 atoms, 70 k-points, spin-polarised): from 14 min (bands at 10 k-points) to 18 min (bands at 21 k-points) on 32 vCPUs (Intel Xeon), summing to 66 min.", "PBEsol+U single point, 2 runs (12 atoms, 8 k-points, spin-polarised): 11 to 25 s each on 4 vCPUs (Intel Xeon).", "PBEsol+U search for the lowest filling of the orbitals (12 atoms, 8 k-points, spin-polarised, light settings): 3.6 min on 4 vCPUs (Intel Xeon).", "Together these used 46 vCPU-hours."]}}